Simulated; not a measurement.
{"formula": "Fe3Pt", "space_group": "Pm-3m", "property": "phonon spectrum", "method": {"name": "harmonic phonons by finite displacements in r²SCAN", "program": "Our DFT code for the forces and phonopy 4.13 for the interpolation, with our own scripts for the force constants and sums", "known_error": "In our tests of r²SCAN, 11 of 136 crystals with a measured structure had an imaginary mode, and in 7 crystals whose lowest mode was at 20i to 73i cm⁻¹, VASP's lay within 9 cm⁻¹ of it."}, "notes": ["The force constants are from frozen waves at 5 distinct wavevectors, on a superlattice that is at least 10 Å across.", "The electrons are smeared by 0.15 eV, which weakens any anomaly that comes from the Fermi surface.", "The zone's boundary is listed only where a wave doubles the cell.", "The k-points can move a metal's low modes far: in our tests a denser mesh raised one by half in one metal, and made a large imaginary one real in another.", "The dispersion's lines are in the reciprocal axes of the conventional cell, and run from Γ up to the wave that doubles the primitive cell. A point with * is interpolated, which is least sure for the lowest branches, and can make a real mode imaginary.", "A negative frequency is an imaginary one.", "The values leave out spin–orbit coupling.", "The remaining notes are on the crystal's structure and ground state.", "A real form can lie above another if it is made at high pressure or temperature. DFT can also misrank two forms, as r²SCAN puts rutile above anatase, and hcp Co above bcc.", "r²SCAN puts the magnetic metals Cr, Fe and Co too low in energy beside many of their compounds, so one that has been made can seem unstable, most of all where that element is among its competing phases.", "r²SCAN can give a metal moments that are too large, or that the real one lacks, and can choose the wrong order."], "caution": "Some of these results are doubtful; see the notes after them.", "values": {"has_imaginary_modes": true, "most_imaginary_frequency_cm-1": -131, "most_imaginary_at": "M", "highest_frequency_cm-1": 288, "optical_frequencies_at_gamma_cm-1": [119, 119, 119, 198, 198, 198, 276, 276, 276], "frequencies_at_zone_boundary_cm-1": {"M": [-131, 72, 72, 116, 126, 129, 202, 202, 204, 216, 216, 258], "X": [28, 33, 33, 104, 104, 132, 178, 205, 205, 207, 247, 247], "R": [80, 80, 95, 95, 95, 130, 130, 130, 240, 288, 288, 288]}, "dispersion_cm-1": {"(ζ, 0, 0)": {"ζ = 0": [0, 0, 0, 119, 119, 119, 198, 198, 198, 276, 276, 276], "ζ = 1/8*": [-6, -6, 30, 114, 120, 120, 195, 197, 197, 268, 272, 272], "ζ = 5/24*": [-8, -8, 46, 109, 120, 120, 190, 196, 196, 256, 266, 266], "ζ = 1/4*": [-5, -5, 49, 108, 119, 119, 187, 197, 197, 248, 263, 263], "ζ = 3/8*": [22, 22, 41, 111, 111, 120, 181, 201, 201, 222, 252, 252], "ζ = 1/2": [28, 33, 33, 104, 104, 132, 178, 205, 205, 207, 247, 247]}, "(ζ, ζ, 0)": {"ζ = 0": [0, 0, 0, 119, 119, 119, 198, 198, 198, 276, 276, 276], "ζ = 1/8*": [-38, 12, 55, 108, 121, 122, 185, 195, 203, 264, 267, 269], "ζ = 1/4*": [-84, 49, 84, 103, 123, 134, 156, 194, 216, 241, 249, 250], "ζ = 3/8*": [-120, 76, 92, 94, 122, 134, 182, 198, 220, 221, 223, 249], "ζ = 1/2": [-131, 72, 72, 116, 126, 129, 202, 202, 204, 216, 216, 258]}, "(ζ, ζ, ζ)": {"ζ = 0": [0, 0, 0, 119, 119, 119, 198, 198, 198, 276, 276, 276], "ζ = 1/8*": [-38, -38, 75, 111, 111, 127, 175, 201, 201, 261, 261, 267], "ζ = 5/24*": [-53, -53, 102, 102, 119, 140, 146, 199, 199, 248, 248, 260], "ζ = 1/4": [-49, -49, 98, 98, 122, 133, 162, 190, 190, 250, 250, 259], "ζ = 3/8*": [58, 58, 91, 91, 106, 122, 150, 150, 224, 271, 273, 273], "ζ = 1/2": [80, 80, 95, 95, 95, 130, 130, 130, 240, 288, 288, 288]}}, "density_of_states": {"bin_width_cm-1": 20, "percent_of_modes": [1, 2, 3, 5, 8, 14, 8, 5, 5, 9, 8, 6, 13, 5, 0], "percent_imaginary": 9.0}, "mean_frequency_cm-1": null, "zero_point_energy_meV_per_atom": null, "vibrational_entropy_J_per_K_mol_atoms": null, "isochoric_heat_capacity_J_per_K_mol_atoms": null}, "structure": {"cell": {"a": 3.746}, "sites": [["Fe", "3c", 0, 0.5, 0.5], ["Pt", "1a", 0, 0, 0]], "relaxed_in": "r²SCAN", "starting_structure": "a measured one from the Crystallography Open Database"}, "ground_state": {"method": "r²SCAN", "program": "our DFT code", "energy_above_hull_meV_per_atom": 52, "magnetic_order": "ferromagnetic"}, "notes_on_the_results": {"notes": ["The imaginary modes weren't calculated again with more k-points, although too few can make one where the bands are steep.", "There are imaginary modes at 2 of the 5 wavevectors that were calculated. The lowest calculated mode is 131i cm⁻¹ at M. It has 100% of its kinetic energy on Fe. Fe moves furthest. So in r²SCAN the crystal would distort at 0 K, but that functional can invent such a mode in a magnetic metal. In our test it gave a stable ferromagnet (hcp Co) a mode of about 250i cm⁻¹ in two codes, where PBEsol has a real one at 266 cm⁻¹.", "The sums over the modes don't count as values, since they need every mode to be real. With every imaginary mode, which is 9.0% of all, taken as a real one of the same size, the sums over the zone give a mean frequency of 156 cm⁻¹, a zero-point energy of 29.0 meV per atom, and at 298 K an entropy of 36.3 and a heat capacity of 23.6 J/(K·mol of atoms).", "The forces are those of its calculated ferromagnetic order at 0 K.", "The remaining notes are on the crystal's structure and ground state.", "The crystal lies 52 meV per atom above another structure of this formula, one from Alexandria in space group Pm-3n."]}, "run_times": {"this_property": ["Our DFT code, r²SCAN single point (4 atoms, 3,456 k-points, spin-polarised): 17 s on 4 vCPUs (AMD EPYC).", "Our DFT code, r²SCAN single point, 8 runs (spin-polarised): from 49 s (4 atoms, 3,456 k-points) to 3.4 min (16 atoms, 864 k-points) on 16 vCPUs (AMD EPYC), summing to 14 min.", "phonopy, phonon spectrum and thermal properties from given force constants (4 atoms): 1 s on 4 vCPUs (Intel Xeon).", "phonopy, phonon density of states from given force constants (4 atoms): 1 s on 4 vCPUs (Intel Xeon).", "phonopy, phonon dispersion from given force constants (4 atoms): 1 s on 4 vCPUs (Intel Xeon).", "Together these used 3.8 vCPU-hours."]}}